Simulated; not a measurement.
{"formula": "Cs2PaCl6", "space_group": "P-3m1", "property": "electric field gradients and quadrupole couplings", "method": {"name": "r²SCAN+rVV10", "program": "dft", "known_error": "In our tests on 74 crystals, none a known magnet or with a U, 83 quadrupole couplings lay typically 10% from the measured ones, but small ones can be far off, and in four salts with nearly degenerate d orbitals Fe's Mössbauer splittings were mostly 1.6 to 3 times too large."}, "notes": ["The gradients are for atoms at rest. Vzz is the tensor's principal value of largest size. A coupling is the size of eQVzz/h, for the isotope's tabulated quadrupole moment Q (Stone, IAEA, INDC(NDS)-0833, 2021).", "Spin–orbit coupling is left out, which can move the gradients at and beside Pa. In our tests it moved some heavy elements' by next to nothing, and Bi's in Bi₂Se₃ by over half.", "The gradients are those of the magnetic state, whose order, uneven filling of the orbitals or slight distortion can give a site a gradient or an asymmetry that the structure's symmetry forbids. Where it makes a site's atoms differ, the largest is given. An NQR line leaves out the hyperfine field of that order, which would split it.", "The remaining notes are on the crystal's structure and ground state.", "Few compounds of Pa have been made, so a missing competing phase is likelier than usual.", "A partly filled 5f shell has several states in r²SCAN, and a calculation can end in one that is up to 0.1 eV per atom above the lowest, with another gap and another ranking of the magnetic orders.", "r²SCAN puts the filled 5f levels of protactinium too high and the empty ones too low, so the real gap may be much wider than r²SCAN's, as it was by 1.5 to 2 eV in our tests of three dioxides.", "With spin–orbit coupling a gap in r²SCAN+rVV10 is usually too narrow, so it needn't be nearer the real one than the gap without.", "r²SCAN+rVV10 can choose the wrong magnetic order, or give one to a crystal that really has none."], "caution": "The crystal's structure or ground state is in some doubt; see the notes after the results.", "values": {"sites": {"Cs": {"Vzz_1e21_V_per_m2": -1.31, "asymmetry": 0.0, "isotope": "133Cs", "quadrupole_coupling_size_MHz": 0.109, "highest_NQR_line_MHz": 0.023}, "Pa": {"Vzz_1e21_V_per_m2": null}, "Cl": {"Vzz_1e21_V_per_m2": 2.67, "asymmetry": 0.55, "Vzz_axis": "towards a neighbouring Pa", "isotope": "35Cl", "quadrupole_coupling_size_MHz": 5.28, "highest_NQR_line_MHz": 2.77}}}, "structure": {"cell": {"a": 7.47, "c": 5.975}, "sites": [["Cs", "2d", "1/3", "2/3", 0.2631], ["Pa", "1a", 0, 0, 0], ["Cl", "6i", 0.1703, 0.8297, 0.7555]], "relaxed_in": "r²SCAN+rVV10", "starting_structure": "a calculated one, made by putting other elements into a structure from the Materials Project or the Crystallography Open Database and relaxing it with the learned potential PET-OMat"}, "ground_state": {"method": "r²SCAN+rVV10", "program": "dft", "energy_above_hull_meV_per_atom": 0, "magnetic_order": "ferromagnetic", "kind_of_order_is_decided_in_this_method": false}, "notes_on_the_results": {"notes": ["In 10²¹ V/m², Vzz comes out as +8.32 (asymmetry 0.00) at Pa. That isn't given as a value, since the f shell may be partly filled, and this calculation can't be relied on for which of its orbitals are filled.", "By Löwdin's projections, Cl's p orbital along the axis of Vzz holds 1.73 electrons, and the two across it 1.81 each on average. These counts move charge from anions to cations, so they compare only between sites with like neighbours, and to about 0.03 electron. In our tests an imbalance of under 0.2 electron followed the gradient poorly.", "The remaining notes are on the crystal's structure and ground state.", "The ground state's moments on protactinium are the spins alone, without the orbital moments that spin–orbit coupling brings. The real moments on protactinium, and their order, may be quite different, or they may vanish.", "The magnetic order is undecided, since the lowest states are too close to rank with confidence."]}, "run_times": {"this_property": ["r²SCAN+rVV10 single point with electric field gradients (9 atoms, 288 k-points, spin-polarised): 31 s on 16 vCPUs (Intel Xeon).", "r²SCAN+rVV10 single point (9 atoms, 288 k-points, spin-polarised): 19 s on 16 vCPUs (Intel Xeon).", "Together these used 13 vCPU-minutes."]}}